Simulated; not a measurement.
{"title": "In in place of Al, by its depth in AlN(0001)-2×2 with Al adatoms", "sort": "surface segregation", "process": "epitaxy on AlN from the vapour, or its doping, pretreatment or contamination", "equation": "In (deep) + Al (shallow) → In (shallow) + Al (deep)", "surface": "AlN(0001)-2×2 with Al adatoms: the face that ends in Al, with one adatom over a second-layer atom (the T4 site) and one rest atom in each 2×2 unit. It is clean.", "series": [{"series": "surface segregation, as the crystal changes (dopant: In; its sublattice: cation sites; face: (0001)-2×2 with metal adatoms; cover: none)", "what_changes": "the crystal", "here": "AlN"}, {"series": "surface segregation, as the dopant changes (its sublattice: cation sites; crystal: AlN; face: (0001)-2×2 with metal adatoms; cover: none)", "what_changes": "the dopant", "here": "In"}, {"series": "surface segregation, as the face changes (dopant: In; its sublattice: cation sites; crystal: AlN; cover: none)", "what_changes": "the face", "here": "(0001)-2×2 with metal adatoms"}], "method": {"slab": "The slab has 10 atomic layers, and was built at the bulk's r²SCAN+rVV10 lattice constants. Its lowest two layers are held, as is the underside's ending of H on three dangling bonds in four and BF₃ on the fourth. The top's reconstruction and cover were chosen, and weren't tested against others. The dopant was relaxed from the lattice's sites. No other form, such as an interstitial, was searched for. For this record DFT relaxed all but the 45 held atoms of the slab's 144 (Al₆₂InB₃N₆₀H₉F₉), in a periodic cell of 10.75 by 10.75 Å at 120° (1.00 nm²) that is 27.5 Å high. Any DFT that went into making the slab beforehand, as for its lattice constants, was done in our DFT code, another plane-wave PAW code.", "dft": "Plane-wave PAW DFT in VASP 6.6.1, with a cutoff of 500 eV, a 2×2 mesh of k-points shifted from Γ by 0.5 and 0.5 of a step, Gaussian smearing of 0.02 eV and a dipole correction. The PAW datasets are VASP's Al, B_GW, F_GW_new, H_GW, In_d and N_GW_new, whose projectors are applied in real space on slabs. Structures were converged on r²SCAN+rVV10's own forces, to 0.03 eV/Å unless a doubt says otherwise, by our optimiser, in which a learned potential only chooses the next point. Each energy is then a single point from a fresh start, with its total moment held at a whole number. Where a closed shell on a slab had orbitals that polarise easily, or a narrow gap, a start with opposed moments was tried too, and a triplet if that won, if the gap was narrow or, in r²SCAN+rVV10, if one atom had filled and empty levels close together. A molecule with a small gap was tried at other total moments. Other methods began from r²SCAN+rVV10's moments, and on a slab kept an open shell's total. The lowest state is given, and that search can miss a lower one. The values in HSE06-D3(BJ), rev-vdW-DF2 and RPBE are such single points on r²SCAN+rVV10's structures, and not those methods' own minima or saddles. RPBE has no dispersion term, so can put a state that dispersion binds, as it does a large adsorbed molecule, far too high. Short launches in RPBE start each run, seed its spins, and print the charges of r²SCAN+rVV10's orbitals, which they then hold still. Their energies and forces, of which VASP can warn, aren't used.", "search": "Each slab was relaxed by DFT from the built lattice, with no search for rebuilt forms, so a lower form may exist."}, "known_errors": ["This sort of step missed our check against measurements. Against 6 measured segregation enthalpies on Si(001) and Ge(001), r²SCAN+rVV10 was off by 0.29 eV on average (53% of their mean size), and too low in 4. On the same structures the error was 0.30 eV (53%) in HSE06-D3(BJ), 0.26 eV (47%) in rev-vdW-DF2, 0.28 eV (51%) in RPBE. Of 9 differences over 0.3 eV between those cases, r²SCAN+rVV10 had the right sign in 8, and was off by 0.39 eV (72%) on average. The references are all one laboratory's, from growth that may not have reached equilibrium, and no compound was checked. These checks, and any counts of repeated searches, are from calculations in our DFT code, another code. On our DFT code's structures for 81 cases, VASP's barriers and energies differed from that code's by a mean 0.016 eV in r²SCAN+rVV10 (1.4% of their mean size), by 0.009 eV or less in HSE06-D3(BJ) and RPBE (under 1%), and by 0.031 eV in rev-vdW-DF2 (3%). In the 38 quickest of 64 cases that were repeated whole, r²SCAN+rVV10's values differed by a median 0.013 eV (1%). But three of those searches ended with another path or site, and had values up to fourfold, or 1.5 eV, apart.", "In our DFT code, a finer k-mesh moved barriers and reaction energies by under 0.01 eV on average (under 1%), and by 0.17 eV at most.", "Segregation energies can depend more on the k-mesh than that average, where the dopant gives a carrier. A dopant can also give its carrier to the surface's own states, and its energy then needn't have levelled off by the deep reference's layer. Those tests were in our DFT code.", "Energies are electronic ones, extrapolated to no smearing, with no zero-point, thermal or entropy terms and no spin–orbit coupling. They hold for this slab and coverage, and the slab's size wasn't varied for this case."], "values": [{"quantity": "segregation energy to an adatom's place", "definition": "The neutral slab's energy with the In atom there, less that with it in the fifth atomic layer, so it's negative where the shallower site is favoured. There is one In atom to 100 Å² of the face, so neither state is the dilute bulk's. Where a layer has several such sites, the lowest counts.", "eV": {"r²SCAN+rVV10": -3.86, "HSE06-D3(BJ)": -3.73, "rev-vdW-DF2": -3.84, "RPBE": -3.91}, "agreement": "The slab's 3 methods with dispersion agree on the sign, and span 0.13 eV, or 3% of r²SCAN+rVV10's value. RPBE, without dispersion, has the same sign as r²SCAN+rVV10."}, {"quantity": "segregation energy to the top atomic layer (a site that bears an adatom)", "definition": "As for the value before, at this site.", "eV": {"r²SCAN+rVV10": -1.92, "HSE06-D3(BJ)": -1.81, "rev-vdW-DF2": -1.89, "RPBE": -1.89}, "agreement": "The slab's 3 methods with dispersion agree on the sign, and span 0.11 eV, or 6% of r²SCAN+rVV10's value. RPBE, without dispersion, has the same sign as r²SCAN+rVV10."}, {"quantity": "segregation energy to the top atomic layer (a threefold site)", "definition": "As for the value before, at this site.", "eV": {"r²SCAN+rVV10": -1.91, "HSE06-D3(BJ)": -1.7, "rev-vdW-DF2": -1.87, "RPBE": -1.94}, "agreement": "The slab's 3 methods with dispersion agree on the sign, and span 0.21 eV, or 11% of r²SCAN+rVV10's value. RPBE, without dispersion, has the same sign as r²SCAN+rVV10."}, {"quantity": "segregation energy to the third atomic layer", "definition": "As for the value before, at this site.", "eV": {"r²SCAN+rVV10": -0.07, "HSE06-D3(BJ)": -0.01, "rev-vdW-DF2": -0.09, "RPBE": -0.11}, "agreement": "The slab's 3 methods with dispersion agree on the sign, and span 0.08 eV. RPBE, without dispersion, has the same sign as r²SCAN+rVV10."}], "notes": ["HSE06-D3(BJ)'s exact exchange is on VASP's coarser grid (PRECFOCK = Fast). "], "states": {"about": "All of these are r²SCAN+rVV10's, unless a key names another method. An atom's number is its place in the cell, and a bonded neighbour is any atom within about 1.3 times the sum of the covalent radii, which at a saddle can be a mere contact. A slab's gap and edges are those of the whole thin slab at its k-points, surface states and underside included, so they aren't the material's own. Those points omit Γ, so they can overstate even the slab's gap, and serve only to compare states. The dipole is the whole cell's, and is positive where its positive end is on top. Bader's charges are left out where their basins were doubtful, and on a slab with covalent bonds between like atoms, where their signs can mislead. Hirshfeld's are on another scale, and are usually several times smaller. ", "each": [{"state": "In in an adatom's place", "formula": "Al₆₂InB₃N₆₀H₉F₉", "forms_relaxed_by_dft": 1, "bonded_neighbours_Å": {"In143": "Al4 2.68, Al1 2.68, Al6 2.68"}, "hirshfeld_charges_e": {"In143": -0.03}, "gap_eV": {"r²SCAN+rVV10": 1.27, "HSE06-D3(BJ)": 1.62}, "band_edges_from_the_vacuum_eV": {"r²SCAN+rVV10": {"highest_filled": -4.41, "lowest_empty": -3.14}, "HSE06-D3(BJ)": {"highest_filled": -4.52, "lowest_empty": -2.9}}, "dipole_e_Å": 0.53, "positions_Å": "Al1 3.60 0.02 18.65; Al4 6.25 1.55 18.64; Al6 3.60 3.08 18.64; In143 4.48 1.55 20.65"}, {"state": "In in the top atomic layer (a site that bears an adatom)", "formula": "Al₆₂InB₃N₆₀H₉F₉", "forms_relaxed_by_dft": 1, "bonded_neighbours_Å": {"In6": "N20 2.25, N17 2.25, N16 2.34, Al143 2.64"}, "hirshfeld_charges_e": {"In6": 0.28}, "gap_eV": {"r²SCAN+rVV10": 1.3, "HSE06-D3(BJ)": 1.68}, "band_edges_from_the_vacuum_eV": {"r²SCAN+rVV10": {"highest_filled": -4.39, "lowest_empty": -3.1}, "HSE06-D3(BJ)": {"highest_filled": -4.54, "lowest_empty": -2.86}}, "dipole_e_Å": 0.61, "positions_Å": "In6 3.57 3.12 19.22; N16 4.55 1.43 17.93; N17 1.69 3.11 18.00; N20 4.53 4.75 18.00; Al143 4.71 1.15 20.56"}, {"state": "In in the top atomic layer (a threefold site)", "formula": "Al₆₂InB₃N₆₀H₉F₉", "forms_relaxed_by_dft": 1, "bonded_neighbours_Å": {"In3": "N17 2.30, N15 2.30, N13 2.30"}, "hirshfeld_charges_e": {"In3": 0.38}, "gap_eV": {"r²SCAN+rVV10": 0.92, "HSE06-D3(BJ)": 1.17}, "band_edges_from_the_vacuum_eV": {"r²SCAN+rVV10": {"highest_filled": -4.5, "lowest_empty": -3.59}, "HSE06-D3(BJ)": {"highest_filled": -4.62, "lowest_empty": -3.44}}, "dipole_e_Å": 0.66, "positions_Å": "In3 0.90 1.55 19.23; N13 1.86 -0.12 17.98; N15 -1.03 1.55 17.98; N17 1.86 3.22 17.98"}, {"state": "In in the third atomic layer", "formula": "Al₆₂InB₃N₆₀H₉F₉", "forms_relaxed_by_dft": 2, "bonded_neighbours_Å": {"In29": "N42 2.11, N43 2.11, N39 2.12, N17 2.15"}, "hirshfeld_charges_e": {"In29": 0.55}, "gap_eV": {"r²SCAN+rVV10": 1.37, "HSE06-D3(BJ)": 1.73}, "band_edges_from_the_vacuum_eV": {"r²SCAN+rVV10": {"highest_filled": -4.43, "lowest_empty": -3.06}, "HSE06-D3(BJ)": {"highest_filled": -4.58, "lowest_empty": -2.84}}, "dipole_e_Å": 0.63, "positions_Å": "N17 1.78 3.09 18.40; In29 1.80 3.12 16.24; N39 0.82 1.41 15.46; N42 3.75 3.11 15.43; N43 0.82 4.80 15.42"}, {"state": "In in the fifth atomic layer", "formula": "Al₆₂InB₃N₆₀H₉F₉", "forms_relaxed_by_dft": 2, "bonded_neighbours_Å": {"In51": "N65 2.10, N61 2.10, N63 2.10, N39 2.14"}, "hirshfeld_charges_e": {"In51": 0.56}, "gap_eV": {"r²SCAN+rVV10": 1.44, "HSE06-D3(BJ)": 1.83}, "band_edges_from_the_vacuum_eV": {"r²SCAN+rVV10": {"highest_filled": -4.46, "lowest_empty": -3.02}, "HSE06-D3(BJ)": {"highest_filled": -4.62, "lowest_empty": -2.79}}, "dipole_e_Å": 0.56, "positions_Å": "N39 0.90 1.55 15.82; In51 0.90 1.55 13.68; N61 1.88 -0.15 12.92; N63 -1.07 1.55 12.93; N65 1.88 3.25 12.93"}]}, "run_times": ["r²SCAN+rVV10 relaxation in VASP, with the learned potential PET-MAD choosing the steps, 7 runs (144 atoms): 1,123 to 3,154 s each on 32 vCPUs (AMD EPYC, Intel Xeon).", "r²SCAN+rVV10 single point in VASP, after a rough start in RPBE, 7 runs (144 atoms): 410 to 1,867 s each on 32 vCPUs (AMD EPYC, Intel Xeon).", "rev-vdW-DF2 single point in VASP, after a rough start in RPBE, 5 runs (144 atoms): 498 to 1,427 s each on 16 vCPUs (AMD EPYC).", "RPBE single point in VASP, after a rough start in RPBE, 5 runs (144 atoms): 445 to 983 s each on 16 vCPUs (AMD EPYC).", "HSE06-D3(BJ) single point in VASP, after a rough start in RPBE, 5 runs (144 atoms): 2,167 to 8,138 s each on 32 vCPUs (AMD EPYC)."]}